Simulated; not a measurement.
{"formula": "EuWO4", "space_group": "I4_1/a", "property": "relaxed structure and ground state", "method": {"name": "revPBE+D3", "program": "dft", "in_general": "The crystal is relaxed with density functional theory in a plane-wave PAW code, using revPBE+D3, with spin. That is revPBE, a GGA functional, with the D3(BJ) correction for dispersion forces. DFT starts from a learned potential's guess (PET-MAD or PET-OMat) where that lies near the starting structure, and from the starting structure too where the guess goes far. A few collinear magnetic orders are tried wherever a moment survives, and the relaxation keeps the starting symmetry unless such an order lowers it. All this is at 0 K, for perfectly ordered crystals, without zero-point energy, spin–orbit coupling or a Hubbard U."}, "notes": ["Eu's 4f electrons are in the valence. Functionals often place such levels poorly, and we haven't tested revPBE+D3 on them."], "caution": "Some of these results are doubtful; see the notes after them.", "structure": {"origin_choice": 2, "cell": {"a": 5.392, "c": 11.809}, "sites": [["Eu", "4a", 0, 0.25, 0.125], ["W", "4b", 0, 0.25, 0.625], ["O", "16f", 0.1468, 0.0095, 0.7083]], "relaxed_in": "revPBE+D3", "starting_structure": "a calculated one from the Open Quantum Materials Database", "before_relaxation": {"space_group": "I4_1/a", "origin_choice": 2, "cell": {"a": 5.283, "c": 11.446}, "sites": [["Eu", "4a", 0, 0.25, 0.125], ["W", "4b", 0, 0.25, 0.625], ["O", "16f", 0.154, 0.0097, 0.7117]]}}, "values": {"volume_Å3_per_atom": 14.3, "density_g_per_cm3": 7.74, "formation_energy_eV_per_atom": -2.577, "band_gap_eV": 0.18, "least_direct_gap_eV": 0.18, "magnetic_order": "ferromagnetic", "net_spin_moment_μB_per_formula_unit": 7.0, "largest_atomic_spin_moment_μB": 6.61}, "notes_on_the_results": {"notes": ["Relaxed EuWO₄: space group I4_1/a, 12 atoms in the primitive cell, 14.30 Å³ per atom, 7.74 g/cm³", "Neighbours: Eu has 8 O (4 at 2.54 and 4 at 2.56 Å) [EuO₈ triangular dodecahedron]. W has 4 O at 1.81 Å [WO₄ tetrahedron, angles 107 to 114°]. O has 1 W at 1.81 Å and 2 Eu at 2.54 and 2.56 Å. The shortest Eu–W distance is 3.81 Å, Eu–Eu 4.00 Å and W–W 4.00 Å.", "Formation energy: −2.577 eV per atom, from bcc Eu (space group Im-3m, antiferromagnetic in revPBE+D3), bcc W (space group Im-3m) and O₂ molecules.", "D3's coefficients for W aren't steady in this crystal. As its lengths go from 85% to 102%, their change moves D3's energy by 38 meV per atom, by the program s-dftd3. In our tests of HSE06+D3, crystals in which it moved by over 8 meV per atom typically came out 2% larger in volume than in r²SCAN+rVV10, and others 3% smaller. So this cell and its energy may be false.", "Magnetism: ferromagnetic, with a net moment of 7.00 μB per formula unit (μ₀M = 0.951 T). The moments within atomic spheres, whose radii are about 0.4 of each atom's shortest bond and so grow with it, are Eu 6.61, W 0.07 μB.", "This is the lowest state found from six collinear starts. On the structure relaxed from parallel spins, rougher runs with fewer k-points give the states these energies in meV per Eu, by the share of Eu–Eu pairs that are opposed: parallel, 0; half at 4.00 Å and none at 5.39 Å, +2.9; 1/4 at 4.00 Å and half at 5.39 Å, +3.6; half at 4.00 Å and all at 5.39 Å, +3.6; all at 4.00 Å and none at 5.39 Å, +3.9. With the full k-points, and relaxed only where that promised a gain, the best other state lies 2.9 meV per Eu higher. The list leaves out further states, from +3.7 up.", "Band gap (revPBE+D3): 0.18 eV, direct, at Γ. Both edges belong to the majority spin. The valence bands are as high at the zone-boundary point k = (0.5, 0.5, 0), to within 0.01 eV. Here k is in the reciprocal axes of the conventional cell."], "on_the_method": {"caveats": ["D3's coefficients for W aren't steady in this crystal. As its lengths go from 85% to 102%, their change moves D3's energy by 38 meV per atom, by the program s-dftd3. In our tests of HSE06+D3, crystals in which it moved by over 8 meV per atom typically came out 2% larger in volume than in r²SCAN+rVV10, and others 3% smaller. So this cell and its energy may be false.", "D3's coefficients change steeply with this crystal's size, which may have given it a false cell, energy, modulus or magnetic order."]}}, "run_times": {"this_calculation": ["The learned potential PET-OMat, first guess at the structure, which DFT may not use (12 atoms): 13 s on 4 vCPUs (AMD EPYC).", "revPBE+D3 single point, 6 runs (12 atoms, spin-polarised): from 7 s (75 k-points, light settings) to 52 s (256 k-points) on 4 vCPUs, summing to 2.3 min.", "revPBE+D3 single point, 5 runs (24 atoms, spin-polarised): from 8 s to 15 s (both of those: 64 k-points, light settings) on 16 vCPUs (AMD EPYC), summing to 54 s.", "revPBE+D3 relaxation (12 atoms, 128 k-points, spin-polarised, 5 steps): 15 s on 16 vCPUs (AMD EPYC).", "revPBE+D3 single point with band energies (12 atoms, 256 k-points, bands at 97 k-points, spin-polarised): 10 s on 16 vCPUs (AMD EPYC).", "revPBE+D3 single point with band energies (12 atoms, 256 k-points, bands at 9 k-points, spin-polarised): 55 s on 4 vCPUs (Intel Xeon).", "s-dftd3, D3 dispersion energies at several volumes (12 atoms): 1 s on 4 vCPUs (AMD EPYC).", "Together these used 35 vCPU-minutes."]}}